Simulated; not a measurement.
{"formula": "La3IrSn", "space_group": "Pnma", "property": "orbital make-up of the electronic states", "method": {"name": "r²SCAN, with Löwdin's projections of the states", "program": "our DFT code", "known_error": "In our tests on 61 crystals, our DFT code and VASP agreed within 0.05 eV on a centre and 1 point on a share nine times in ten, but another choice of orbitals often changes a share by 10 to 60% of itself, and typically moves a centre by 0.1 eV, or by 0.3 for an early metal's d and 0.7 for a metal's p."}, "notes": ["Our DFT code projects the states on free atoms' orbitals, made orthogonal by Löwdin's method, and our own script averages over energy, so counts and shares are approximate.", "A shell's centre is the mean energy of the middle 80% of its filled states, over all its element's atoms, and its marks are the means around their 10% and 90% points. Its count includes its share of the bonds, so a formally empty shell has one too.", "Energies are from the Fermi level, and states are counted down to −12 eV, or −17 for La 5d, Sn 5s and Sn 5p. A shell may have gaps between its marks, so its centre is a mean and needn't be a level. Weight in a distant band can pull a mark far out, and the centre too.", "Densities of states are of both spins, and are converged to about 5%, except beside narrow peaks and in dips. Those at the Fermi level are averaged over about 0.1 eV, so beside a steep edge they take in its tail.", "The rest of the states lies in shells that aren't named, such as most elements' outer s, or in no orbital, as between the atoms. Most metals' empty p shells aren't projected on, so their neighbours' counts and shares take in part of that weight.", "The d shell of La is wide enough to take in part of the neighbours' states, so its weight in the filled states and at the Fermi level can be too high.", "The f shell of La is empty in the free atom, so its count is mixed in from other states, and its weight in the filled states and at the Fermi level depends much on the projection.", "These states are calculated without spin–orbit coupling, which would split Ir 5d and Sn 5p."], "structure": {"cell": {"a": 8.599, "b": 4.689, "c": 15.384}, "sites": [["La", "4c", 0.0232, 0.25, 0.1068], ["La", "4c", 0.1464, 0.25, 0.5076], ["La", "4c", 0.3135, 0.25, 0.7877], ["Ir", "4c", 0.1736, 0.25, 0.9419], ["Sn", "4c", 0.4062, 0.25, 0.1747]], "relaxed_in": "r²SCAN", "starting_structure": "a calculated one from the Alexandria database"}, "values": {"filled_shells": {"La 5d": {"electrons_per_atom": 2.1, "centre_eV": -2.03, "lower_mark_eV": -4.3, "upper_mark_eV": -0.3}, "La 4f": {"electrons_per_atom": 0.2, "centre_eV": -1.89, "lower_mark_eV": -3.3, "upper_mark_eV": -0.3}, "Ir 5d": {"electrons_per_atom": 7.9, "centre_eV": -2.86, "lower_mark_eV": -3.4, "upper_mark_eV": -2.2}, "Sn 5s": {"electrons_per_atom": 1.4, "centre_eV": -6.88, "lower_mark_eV": -7.2, "upper_mark_eV": -6.0}, "Sn 5p": {"electrons_per_atom": 3.0, "centre_eV": -1.43, "lower_mark_eV": -2.6, "upper_mark_eV": -0.6}}, "states_at_the_fermi_level_per_eV_per_atom": 0.68, "mean_states_per_eV_per_atom_in_ranges_from_the_fermi_level": {"−1.5 to 0 eV": 0.74, "−0.3 to 0 eV": 0.76, "0 to 0.3 eV": 0.82, "0 to 1.5 eV": 1.01}, "shares_at_the_fermi_level_percent": {"La 5d": 66, "Sn 5p": 10, "La 4f": 6, "Ir 5d": 4, "Sn 5s": 1, "the rest": 13}, "states_at_the_fermi_level_per_eV_per_atom_of_its_element": {"La 5d": 0.75, "La 4f": 0.07, "Ir 5d": 0.12, "Sn 5s": 0.018, "Sn 5p": 0.34}}, "ground_state": {"method": "r²SCAN", "program": "our DFT code", "energy_above_hull_meV_per_atom": 0, "magnetic_order": "none"}, "notes_on_the_results": {"notes": ["Within 1.5 eV of the Fermi level the density of states, per eV and atom and averaged over about 0.1 eV, is highest (1.65) at +1.45 eV. Within 1.5 eV of the Fermi level it is lowest (0.43) at −0.45 eV."]}, "run_times": {"this_property": ["Our DFT code, r²SCAN single point with density of states (20 atoms, 96 k-points, 560-point k-mesh for the density of states): 82 s on 16 vCPUs (AMD EPYC)."]}}